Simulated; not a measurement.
{"formula": "SrHgSnS4", "space_group": "Ama2", "property": "electric field gradients and quadrupole couplings", "method": {"name": "r²SCAN+rVV10", "program": "dft", "known_error": "These runs use's own PAW data, which differ from the ground state's."}, "notes": ["The gradients are for atoms at rest. Vzz is the tensor's principal value of largest size. A coupling is the size of eQVzz/h, for the isotope's tabulated quadrupole moment Q (Stone, IAEA, INDC(NDS)-0833, 2021). A site's number counts its element's sites in the structure's order.", "Spin–orbit coupling is left out, which can move the gradients at and beside Hg and Sn. In our tests it moved some heavy elements' by next to nothing, and Bi's in Bi₂Se₃ by over half.", "We haven't compared a gradient at Hg with measurement, so the known error doesn't cover it.", "The remaining notes are on the crystal's structure and ground state.", "The gap in r²SCAN+rVV10 is typically 20 to 30% too narrow, by our tests."], "caution": "Some of these results are doubtful; see the notes after them.", "values": {"sites": {"Sr": {"Vzz_1e21_V_per_m2": -3.15, "asymmetry": 0.58, "isotope": "87Sr", "quadrupole_coupling_size_MHz": 23.2, "highest_NQR_line_MHz": 3.76}, "Hg": {"Vzz_1e21_V_per_m2": -29.0, "asymmetry": 0.71, "Vzz_axis": "towards a neighbouring S", "isotope": "201Hg", "quadrupole_coupling_size_MHz": 271, "highest_NQR_line_MHz": 147}, "Sn": {"Vzz_1e21_V_per_m2": -8.94, "asymmetry": 0.54}, "S1": {"Vzz_1e21_V_per_m2": -12.8, "asymmetry": 0.56, "isotope": "33S", "quadrupole_coupling_size_MHz": 21.4, "highest_NQR_line_MHz": 11.3}, "S2": {"Vzz_1e21_V_per_m2": 14.0, "asymmetry": 0.33, "isotope": "33S", "quadrupole_coupling_size_MHz": 23.5, "highest_NQR_line_MHz": 11.9}, "S3": {"Vzz_1e21_V_per_m2": 10.9, "asymmetry": 0.94, "isotope": "33S", "quadrupole_coupling_size_MHz": 18.3, "highest_NQR_line_MHz": 10.4}}}, "structure": {"cell": {"a": 10.419, "b": 10.5, "c": 6.607}, "sites": [["Sr", "4a", 0, 0, 0], ["Hg", "4b", 0.25, 0.1732, 0.4568], ["Sn", "4b", 0.25, 0.2868, 0.9883], ["S", "4b", 0.25, 0.0866, 0.7988], ["S", "4b", 0.25, 0.4456, 0.7367], ["S", "8c", 0.0719, 0.2654, 0.2188]], "relaxed_in": "r²SCAN+rVV10", "starting_structure": "a calculated one, made by putting other elements into a structure from the Materials Project or the Crystallography Open Database and relaxing it with the learned potential PET-OMat"}, "ground_state": {"method": "r²SCAN+rVV10", "program": "dft", "energy_above_hull_meV_per_atom": 18, "magnetic_order": "none"}, "notes_on_the_results": {"notes": ["Where the asymmetry is near 1, Vzz's sign and axis say little."]}, "run_times": {"this_property": ["r²SCAN+rVV10 single point with electric field gradients (14 atoms, 108 k-points): 46 s on 4 vCPUs (Intel Xeon)."]}}